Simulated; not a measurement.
{"formula": "C16H12Br2N4O", "space_group": "Fdd2", "property": "refractive index and optical absorption", "method": {"name": "r²SCAN+rVV10 by independent particles, moved to HSE06's gap, without excitons, local fields, phonons or spin–orbit coupling", "program": "dft", "known_error": "In our tests on three crystals of molecules or rare-gas atoms the refractive index was 6 to 9% too high, partly because their relaxed cells are denser than the measured ones."}, "notes": ["Local fields, which are strong in a molecule or a molecular ion, would lower the index most along its bonds, and can halve the birefringence, though they hardly changed a carbonate's.", "The onsets rest on HSE06's gap, which is too narrow in such crystals, and leave out excitons, which lower a real edge and so take back much of that error, or reverse it. In our two tests, that gap lay 0.3 and 0.4 eV above the measured edge of absorption.", "Coordinates of k are in the reciprocal axes of the conventional cell.", "The remaining notes are on the crystal's structure and ground state.", "In a crystal of molecules, the gap in r²SCAN+rVV10 was typically 35 to 45% narrower than by G₀W₀ in our tests."], "values": {"refractive_index_at_long_wavelengths": 1.91, "electronic_permittivity": 3.65, "refractive_index_at_589_nm": 1.99, "refractive_index_at_589_nm_by_polarisation": {"along a": 1.99, "along b": 2.18, "along c": 1.77}, "birefringence_at_long_wavelengths": 0.351, "birefringence_at_589_nm": 0.407, "abbe_number": 15, "onset_of_direct_absorption_at_1_per_μm_eV": 3.9, "onset_above_band_gap_eV": 0.11, "onset_of_direct_absorption_at_10_per_μm_eV": 3.9, "direct_absorption_at_589_nm_per_μm": 0, "efficiency_of_an_ideal_solar_cell_0.5_μm_thick_by_direct_absorption_percent": 0.1}, "structure": {"cell": {"a": 13.368, "b": 29.874, "c": 7.383}, "sites": [["C", "16b", 0.0033, 0.0879, 0], ["C", "16b", 0.0153, 0.1347, 0.9877], ["C", "16b", 0.0376, 0.2907, 0.5644], ["C", "16b", 0.0546, 0.3374, 0.5772], ["C", "16b", 0.0747, 0.4302, 0.597], ["C", "16b", 0.0926, 0.157, 0.8935], ["C", "16b", 0.1054, 0.1519, 0.4323], ["C", "16b", 0.1146, 0.106, 0.4235], ["H", "16b", 0.0445, 0.4829, 0.0232], ["H", "16b", 0.0438, 0.1672, 0.505], ["H", "16b", 0.0617, 0.0836, 0.4876], ["H", "16b", 0.0827, 0.4661, 0.6079], ["H", "16b", 0.089, 0.2679, 0.6309], ["H", "16b", 0.1016, 0.3878, 0.0699], ["O", "8a", 0, 0, 0.4435], ["N", "16b", 0.0367, 0.2274, 0.9748], ["N", "16b", 0.1026, 0.2006, 0.8867], ["Br", "16b", 0.0949, 0.0492, 0.8819]], "relaxed_in": "r²SCAN+rVV10", "starting_structure": "a measured one from the Crystallography Open Database"}, "ground_state": {"method": "r²SCAN+rVV10", "program": "dft", "energy_above_hull_meV_per_atom": 347, "magnetic_order": "none"}, "notes_on_the_results": {"notes": ["Every transition is moved up by 0.74 eV, which makes the least direct gap 3.90 eV, as in HSE06. The band gap in HSE06 is 3.79 eV, and without phonons nothing is absorbed between the two.", "The transition across r²SCAN+rVV10's least direct gap, at a point near k = (0.5, 0, 0.4), is weak: its Kane energy 2|p|²/m is 0.45 eV, as a mean over polarisations (1.1 along a, 0.00 along b and 0.26 along c). The first transition at that point whose mean Kane energy is 1 eV or more lies 0.69 eV higher. But absorption is strong just above that gap, so the transition across the least direct gap doesn't describe the edge.", "The polarisations' onsets lie close together: their spread, from where one reaches 1 per μm to where all do, is 0.01 eV.", "Up to 11 eV, the mean ε₂, smoothed by 0.1 eV, has 6 peaks, of which the lowest in energy and the most prominent are 4.0 at 4.6 eV, 5.3 at 5.6 eV, 1.8 at 7.7 eV and 1.7 at 8.6 eV."]}, "run_times": {"this_property": ["HSE06 single point with band energies (70 atoms, 9 k-points, bands at 6 k-points): 97 s on 16 vCPUs (Intel Xeon).", "r²SCAN+rVV10 single point with independent-particle optics (70 atoms, 30 k-points, 290 bands, k·p interpolation between the k-points): 71 s on 16 vCPUs (AMD EPYC).", "r²SCAN+rVV10 single point with independent-particle optics (70 atoms, 30 k-points, 1 k-point for the optics, 100 empty bands): 45 s on 16 vCPUs (AMD EPYC).", "Together these used 57 vCPU-minutes."]}}